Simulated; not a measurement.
{"formula": "YAu2Al", "space_group": "P6_3/mmc", "property": "Bader charges", "method": {"name": "r²SCAN, with Bader's analysis of the density", "program": "our DFT code", "known_error": "In our tests on over 100 crystals, our DFT code's and VASP's mean charges of an element differed by 0.01 e in the median, and by about 0.3 e at most, in perchlorates, where our DFT code's match a calculation with all the electrons."}, "notes": ["A Bader charge is not an oxidation state: in a salt it's usually smaller, and in an alloy it also counts how the atoms share the space.", "Our own script averages the atoms' charges, and gives any maximum of the density on a bond between two like atoms of a non-metal or metalloid to those atoms.", "Electrons between the atoms, as in an electride, count as an atom's unless the density has a maximum there.", "The values leave out spin–orbit coupling."], "structure": {"cell": {"a": 4.5, "c": 9.151}, "sites": [["Y", "2c", "1/3", "2/3", 0.25], ["Au", "4f", "1/3", "2/3", 0.5834], ["Al", "2a", 0, 0, 0]], "relaxed_in": "r²SCAN", "starting_structure": "a calculated one from the Alexandria database"}, "values": {"mean_charges_e": {"Y": 1.83, "Au": -1.66, "Al": 1.49}, "mean_basin_volumes_Å3": {"Y": 14.9, "Au": 27.3, "Al": 10.7}}, "ground_state": {"method": "r²SCAN", "program": "our DFT code", "energy_above_hull_meV_per_atom": 16, "magnetic_order": "none"}, "run_times": {"this_property": ["Our DFT code, r²SCAN single point with Bader charges (8 atoms, 726 k-points): 17 s on 4 vCPUs (AMD EPYC)."]}}